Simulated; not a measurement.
{"formula": "Mn3O2F4", "space_group": "C2/m", "property": "relaxed structure and formation energy", "method": {"name": "r²SCAN+U (U = 1.7 eV on Mn)", "program": "dft", "known_error": "On oxides and halides with a U in our tests, it missed measured formation enthalpies by 0.03 eV per atom and volumes by 1% on average. Its competing phases and elements may have used any of our builds. Put on one zero, their energies agreed within 0.13 meV per atom in nine of ten, but about one magnetic run in fifty ended in another state."}, "notes": ["A learned potential took the relaxation's first steps, and DFT finished it. No distortion of lower symmetry was looked for, except any that an order of spins or orbitals brings, so the crystal may be unstable against one.", "The hull is built from a list of measured and predicted phases of these elements, in the same method. Most of those were relaxed by a learned potential and then loosely by DFT, which in a few left the potential's cell as it was.", "The energies of the metals with a U, and of O₂, F₂ and Cl₂, each have a shift that is fitted to measured formation enthalpies.", "In our tests on fluorides of Cr and Co, the method favoured the metal's higher valence by about 0.2 eV per metal atom, which bears on the energy above the hull.", "A label such as Mn1 counts that element's sites, in the structure's order.", "The formation energy is relative to Mn's fitted energy, O₂'s fitted energy and F₂'s fitted energy.", "Its gap is called direct or indirect in the zone of the magnetic cell, which is twice as large as the crystal's primitive cell and folds its bands.", "In our tests on five chlorides and bromides, the gap in r²SCAN with a U was up to 1.5 eV too narrow. We have tested no fluoride, whose gap may be several eV too narrow.", "r²SCAN+U can choose the wrong magnetic order, or give one to a crystal that really has none."], "caution": "Some of these results are doubtful; see the notes after them.", "structure": {"cell": {"a": 9.007, "b": 7.091, "c": 6.993, "beta": 109.91}, "sites": [["Mn", "2a", 0, 0, 0], ["Mn", "2c", 0, 0, 0.5], ["Mn", "4i", 0.3332, 0, 0.8378], ["Mn", "4i", 0.3528, 0, 0.3304], ["O", "4i", 0.2467, 0, 0.0415], ["O", "4i", 0.4284, 0, 0.6274], ["F", "4g", 0, 0.3068, 0], ["F", "4i", 0.1291, 0, 0.3116], ["F", "8j", 0.1678, 0.1903, 0.6791]], "relaxed_in": "r²SCAN+U (U = 1.7 eV on Mn)", "before_relaxation": {"source": "a calculated one from the Materials Project", "space_group": "C2/m", "cell": {"a": 9.11, "b": 7.21, "c": 7.143, "beta": 110.01}, "sites": [["Mn", "2a", 0, 0, 0], ["Mn", "2c", 0, 0, 0.5], ["Mn", "4i", 0.3328, 0, 0.8361], ["Mn", "4i", 0.3494, 0, 0.3295], ["O", "4i", 0.2411, 0, 0.0393], ["O", "4i", 0.4293, 0, 0.6273], ["F", "4g", 0, 0.3074, 0], ["F", "4i", 0.1212, 0, 0.3052], ["F", "8j", 0.1692, 0.191, 0.6731]]}}, "values": {"formation_energy_eV_per_atom": -2.537, "energy_above_hull_meV_per_atom": 44, "band_gap_eV": 0.96, "gap_is_direct": false, "least_direct_gap_eV": 0.97, "density_g_per_cm3": 4.32, "volume_Å3_per_atom": 11.66, "magnetic_order": "antiferromagnetic", "kind_of_order_is_decided_in_this_method": true, "net_moment_μB_per_formula_unit": 0.0, "dimensions_of_bonding": 3, "is_polar": false, "nearest_neighbours_Å": {"Mn–O": 1.84, "Mn–F": 1.97}, "neighbours": {"Mn1": "4 F (2 at 2.09 and 2 at 2.18 Å) and 2 O at 2.14 Å [MnF₄O₂ octahedron, angles 71 to 109°]", "Mn2": "6 F (2 at 2.03 and 4 at 2.09 Å) [MnF₆ octahedron, angles 80 to 100°]", "Mn3": "2 O at 1.84 and 1.94 Å and 4 F (2 at 2.04 and 2 at 2.06 Å) [MnO₂F₄ octahedron, angles 83 to 97°]", "Mn4": "3 O (1 at 1.89, 1 at 1.92 and 1 at 1.95 Å) and 3 F (1 at 1.97 and 2 at 2.20 Å) [MnO₃F₃ octahedron, uneven bonds, angles 78 to 107°]", "O1": "3 Mn (1 at 1.84, 1 at 1.92 and 1 at 2.14 Å)", "O2": "3 Mn (1 at 1.89, 1 at 1.94 and 1 at 1.95 Å)", "F1 and F3": "3 Mn at 2.04 to 2.20 Å", "F2": "3 Mn (1 at 1.97, 1 at 2.03 and 1 at 2.09 Å)"}, "shortest_distances_of_other_pairs_Å": {"Mn–Mn": 2.89}, "lowest_mixture_of_other_formulas": [{"formula": "MnF2", "space_group": "P4_2/mnm", "share_of_atoms": 0.667, "formation_energy_eV_per_atom": -2.953, "structure_is_from": "the Materials Project"}, {"formula": "MnO2", "space_group": "P4_2/mnm", "share_of_atoms": 0.333, "formation_energy_eV_per_atom": -1.836, "structure_is_from": "the Materials Project"}], "energy_above_that_mixture_meV_per_atom": 44}, "notes_on_the_results": {"notes": ["Through their 2 O and 4 F, Mn1 and Mn3 each share edges with 2 Mn, and corners with 8 Mn (Mn–F/O–Mn 116 to 136°). Through its 6 F, Mn2 shares edges with 2 Mn, and corners with 8 Mn (Mn–F–Mn 116 to 139°). Through its 3 O and 3 F, Mn4 shares edges with 2 Mn, and corners with 8 Mn (Mn–O/F–Mn 126 to 139°).", "Another structure of this formula, one from the Materials Project in space group P4_2/mnm, lies 14 meV per atom below the crystal. That structure has a formation energy of −2.550 eV per atom and 11.9 Å³ per atom, and is listed with 18 atoms in its primitive cell. On its own mesh of k-points, that structure's gap is 1.9 eV in r²SCAN+U (a full calculation may find another magnetic order, and a gap that differs by about 1 eV).", "In its magnetic order, a distortion strains the crystal by up to 0.3% and shifts atoms by up to 0.02 Å, which is averaged out in the structure that is given.", "Occupations of the d shells' natural orbitals, out of 1 for each spin, with U = 1.7 eV on Mn: Mn1, majority 1.00 × 2, 0.99 × 2, 0.93 and minority 0.09, 0.06, 0.03, 0.02 × 2; Mn2, majority 1.00 × 3, 0.99, 0.98 and minority 0.08 × 2, 0.03, 0.02 × 2; Mn3, majority 1.00, 0.99 × 3, 0.48 and minority 0.22, 0.10, 0.09, 0.07, 0.03; Mn4, majority 1.00 × 2, 0.99, 0.98, 0.48 and minority 0.22, 0.10, 0.08, 0.07, 0.06.", "The electrons with a U may settle in several states, and this is the lowest that a search found in this cell."]}, "run_times": {"relaxation_and_ground_state": ["The learned potential PET-OMat, first guess at the structure, which DFT may not use (18 atoms): 7 s on 4 vCPUs (AMD EPYC).", "r²SCAN+U single point, 24 runs (18 atoms, spin-polarised): from 14 s (48 k-points) to 59 s (60 k-points, light settings) on 4 vCPUs (Intel Xeon), summing to 14 min.", "r²SCAN+U single point, 30 runs (spin-polarised): from 7 s (36 atoms, 30 k-points, light settings) to 2.0 min (36 atoms, 96 k-points) on 16 vCPUs, summing to 11 min.", "r²SCAN+U search for the lowest filling of the orbitals, 2 runs (spin-polarised, light settings): 44 s (18 atoms, 12 k-points) and 47 s (36 atoms, 8 k-points) on 4 vCPUs (Intel Xeon).", "r²SCAN+U relaxation, 10 runs (spin-polarised): from 18 s (18 atoms, 96 k-points, 7 steps) to 2.4 min (36 atoms, 48 k-points, 10 steps) on 16 vCPUs, summing to 8.6 min.", "r²SCAN+U single point with band energies, 2 runs (36 atoms, 96 k-points, spin-polarised): 65 s (bands at 30 k-points) and 3.2 min (bands at 187 k-points) on 16 vCPUs (Intel Xeon).", "Together these used 7.5 vCPU-hours."]}}